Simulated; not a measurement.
{"formula": "Ca12Cu6Al", "space_group": "Im-3", "property": "plasma frequency and Fermi velocity", "method": {"name": "r²SCAN", "program": "The DFT code and BoltzTraP2 26.3.1", "known_error": "In our tests on 28 metals, its plasma frequencies missed the measured ones by 13% in the median and were mostly too high, most of all in the magnets Fe and FeSn, at 1.7 and 2.6 times the measured."}, "notes": ["BoltzTraP2 interpolated the bands from 433 irreducible k-points. The sums over the Fermi surface are at 300 K, without spin–orbit coupling. The plasma frequency is Drude's, unscreened. All electrons are taken to have one mean free path λ, which isn't calculated. Correlations that make electrons heavier are left out."], "values": {"plasma_frequency_eV": 2.32, "rms_fermi_velocity_1e5_m_per_s": 2.88, "resistivity_times_mean_free_path_1e-16_ohm_m2": 28.3}, "structure": {"cell": {"a": 10.244}, "sites": [["Ca", "24g", 0, 0.1827, 0.2975], ["Cu", "12e", 0.1158, 0, 0.5], ["Al", "2a", 0, 0, 0]], "relaxed_in": "r²SCAN", "starting_structure": "a calculated one from the Alexandria database"}, "ground_state": {"method": "r²SCAN", "program": "dft", "energy_above_hull_meV_per_atom": 51, "magnetic_order": "none"}, "notes_on_the_results": {"notes": ["On their own k-mesh, these sums have 0.70 states per eV and atom at the Fermi level."]}, "run_times": {"this_property": ["r²SCAN single point with band energies, 9 runs (19 atoms, 5×5×5 k-mesh): from 15 s (bands at 18 k-points) to 98 s (bands at 433 k-points) on 16 vCPUs (Intel Xeon), summing to 7.4 min.", "BoltzTraP2, band interpolation and Boltzmann transport, 5 runs (19 atoms, 11 bands): from 2 s (18 irreducible k-points) to 5 s (433 irreducible k-points) on 4 vCPUs (Intel Xeon), summing to 15 s.", "Together these used 2.0 vCPU-hours."]}}